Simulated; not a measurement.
{"formula": "C14H9BrN2O2", "space_group": "P2_1", "property": "orbital make-up of the electronic states", "method": {"name": "r²SCAN+rVV10, with Löwdin's projections of the states", "program": "our DFT code", "known_error": "In our tests on 61 crystals, our DFT code and VASP agreed within 0.05 eV on a centre and 1 point on a share nine times in ten, but another choice of orbitals often changes a share by 10 to 60% of itself, and typically moves a centre by 0.1 eV, or by 0.3 for an early metal's d and 0.7 for a metal's p."}, "notes": ["Our DFT code projects the states on free atoms' orbitals, made orthogonal by Löwdin's method, and our own script averages over energy, so counts and shares are approximate.", "A shell's centre is the mean energy of the middle 80% of its filled states, over all its element's atoms, and its marks are the means around their 10% and 90% points. Its count includes its share of the bonds, so a formally empty shell has one too.", "What a shell has below the lowest energy that is counted, as in the 2s bands of N, O and F, is left out, so its count can be short.", "Energies are from the valence-band top, and states are counted down to −12 eV. A shell may have gaps between its marks, so its centre is a mean and needn't be a level. Weight in a distant band can pull a mark far out, and the centre too.", "The shares of the highest filled and the lowest empty state are means over any states that are degenerate with them. Those within 0.3 eV can differ, since a flatter band nearby can outweigh that state.", "The rest of the states lies in shells that aren't named, such as most elements' outer s, or in no orbital, as between the atoms.", "These states are calculated without spin–orbit coupling, which would split Br 4p.", "The remaining notes are on the crystal's structure and ground state.", "In a crystal of molecules, the gap in r²SCAN+rVV10 was typically 35 to 45% narrower than by G₀W₀ in our tests."], "structure": {"cell": {"a": 6.255, "b": 4.985, "c": 19.01, "beta": 97.92}, "sites": [["C", "2a", 0.0076, 0.0222, 0.3725], ["C", "2a", 0.0235, 0.882, 0.8001], ["C", "2a", 0.0377, 0.1934, 0.7264], ["C", "2a", 0.0466, 0.7992, 0.0817], ["C", "2a", 0.0689, 0.6742, 0.8524], ["C", "2a", 0.0934, 0, 0.1315], ["C", "2a", 0.0753, 0.7198, 0.5876], ["C", "2a", 0.1239, 0.4002, 0.6841], ["C", "2a", 0.164, 0.2737, 0.9532], ["C", "2a", 0.2827, 0.6443, 0.887], ["C", "2a", 0.291, 0.792, 0.6046], ["C", "2a", 0.3269, 0.443, 0.938], ["C", "2a", 0.34, 0.4756, 0.6998], ["C", "2a", 0.4244, 0.6724, 0.66], ["H", "2a", -0.0261, 0.8142, 0.5437], ["H", "2a", 0.1741, 0.9589, 0.386], ["H", "2a", 0.1714, 0.6621, 0.0699], ["H", "2a", 0.2, 0.1183, 0.9929], ["H", "2a", 0.2559, 0.0271, 0.1586], ["H", "2a", 0.3891, 0.9281, 0.8345], ["H", "2a", 0.4434, 0.3772, 0.7424], ["H", "2a", 0.4087, 0.2324, 0.3279], ["H", "2a", 0.4903, 0.4208, 0.965], ["O", "2a", 0.1791, 0.4273, 0.2304], ["O", "2a", 0.445, 0.8027, 0.8731], ["N", "2a", 0.169, 0.6362, 0.2797], ["N", "2a", 0.1633, 0.0412, 0.7761], ["Br", "2a", 0.4075, 1.0599, 0.5499]], "relaxed_in": "r²SCAN+rVV10", "starting_structure": "a measured one from the Crystallography Open Database"}, "values": {"filled_shells": {"C 2p": {"electrons_per_atom": 2.7, "centre_eV": -4.88, "lower_mark_eV": -9.7, "upper_mark_eV": -0.9}, "H 1s": {"electrons_per_atom": 0.7, "centre_eV": -5.87, "lower_mark_eV": -10.0, "upper_mark_eV": -3.2}, "O 2p": {"electrons_per_atom": 4.4, "centre_eV": -5.37, "lower_mark_eV": -9.9, "upper_mark_eV": -1.9}, "N 2p": {"electrons_per_atom": 3.5, "centre_eV": -4.02, "lower_mark_eV": -9.9, "upper_mark_eV": -1.2}, "Br 4p": {"electrons_per_atom": 5.0, "centre_eV": -2.16, "lower_mark_eV": -5.4, "upper_mark_eV": -0.6}}, "shares_within_0.3_eV_of_the_valence_band_top_percent": {"C 2p": 60, "O 2p": 15, "N 2p": 12, "Br 4p": 12, "the rest": 1}, "shares_within_0.3_eV_of_the_conduction_band_bottom_percent": {"C 2p": 67, "N 2p": 18, "O 2p": 11, "the rest": 4}, "shares_of_the_highest_filled_state_percent": {"C 2p": 68, "O 2p": 17, "N 2p": 8, "Br 4p": 6, "the rest": 1}, "shares_of_the_lowest_empty_state_percent": {"C 2p": 68, "N 2p": 16, "O 2p": 11, "the rest": 4}}, "ground_state": {"method": "r²SCAN+rVV10", "program": "our DFT code", "energy_above_hull_meV_per_atom": 322, "magnetic_order": "none"}, "notes_on_the_results": {"notes": ["The remaining notes are on the crystal's structure and ground state.", "Its volume ends 7% smaller than in the measured structure from which it began. The calculation leaves out thermal and zero-point expansion."]}, "run_times": {"this_property": ["Our DFT code, r²SCAN+rVV10 single point with density of states (56 atoms, 60 k-points, 297-point k-mesh for the density of states): 2.4 min on 16 vCPUs (AMD EPYC)."]}}